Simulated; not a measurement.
{"formula": "Y3As2P", "space_group": "P-3m1", "property": "surface energy and work function", "of": {"face": "(0 0 0 1)", "termination": "half a plane of Y, with As at 1.69 Å, Y at 3.39 Å and P at 5.01 Å beneath it as cut"}, "method": {"name": "r²SCAN on a slab", "program": "dft", "known_error": "In our r²SCAN tests, work functions were 0.2 eV too low on average and up to 0.7 (37 faces of 16 crystals), and five elements' mean surface energies within 21% of measurement; compounds' are untested."}, "notes": ["The surface stress is rough: in our test on one face of a metal, it went from 0.8 to 1.9 N/m with the mesh and the thickness.", "The cut leaves half of one plane on each side, and a face that ends in a whole plane can have very different values.", "The cut breaks 20.8 Y–As (2.90 Å) bonds per nm², for the two new faces together.", "The slab is bare and stoichiometric. A learned potential (PET-OMat) chose its cut and starting positions, from which r²SCAN relaxed it. A reconstruction may have been missed, and no other thickness was tried."], "values": {"surface_energy_J_per_m2": 1.88, "work_function_eV": 1.9, "tensile_surface_stress_averaged_over_directions_N_per_m": -0.8, "outer_atoms_move_out_from_slab_middle_A": {"Y": -0.45}}, "structure": {"cell": {"a": 4.084, "c": 10.012}, "sites": [["Y", "1a", 0, 0, 0], ["Y", "2d", "1/3", "2/3", 0.3384], ["As", "2d", "1/3", "2/3", 0.8311], ["P", "1b", 0, 0, 0.5]], "relaxed_in": "r²SCAN", "starting_structure": "a calculated one from the Open Quantum Materials Database", "slab": {"atoms": 24, "thickness_A": 20.0, "surface_cell": {"a": 4.08, "b": 7.07, "gamma": 90.0}}}, "ground_state": {"method": "r²SCAN", "program": "dft", "energy_above_hull_meV_per_atom": 3, "magnetic_order": "none"}, "run_times": {"this_property": ["The learned potential PET-OMat, first guess at the structure, which DFT may not use (6 atoms): 9 s on 4 vCPUs (AMD EPYC).", "The learned potential PET-OMat, screening and relaxations of candidate slabs, 3 runs (at most 112 atoms): from 34 s (1 face) to 2.1 min (14 faces) on 16 vCPUs (AMD EPYC), summing to 3.3 min.", "r²SCAN relaxation in a fixed cell, 3 runs (cell with vacuum): from 28 s (30 atoms, 27 k-points, 5 steps) to 33 s (24 atoms, 36 k-points, 6 steps) on 16 vCPUs (AMD EPYC), summing to 91 s.", "r²SCAN single point, 4 runs: from 20 s (12 atoms, 784 k-points) to 39 s (24 atoms, 112 k-points, cell with vacuum) on 16 vCPUs (AMD EPYC), summing to 2.1 min.", "r²SCAN single point, 2 runs (6 atoms): 78 s (1,610 k-points) and 83 s (1,596 k-points) on 4 vCPUs (AMD EPYC).", "r²SCAN single point with band energies (24 atoms, 84 k-points, bands at 21 k-points, cell with vacuum): 54 s on 16 vCPUs (AMD EPYC).", "Together these used 2.3 vCPU-hours.", "These runs were for 3 cuts of its faces together."]}}